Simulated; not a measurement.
{"formula": "Ti4AgIn3", "space_group": "I4/mmm", "property": "relaxed structure and formation energy", "method": {"name": "r²SCAN", "program": "dft", "known_error": "On alloys and other crystals with few anions or none in our tests, it missed measured formation enthalpies by 0.05 eV per atom and volumes by 1.5% on average. Its competing phases and elements may have used any of our builds. Put on one zero, their energies agreed within 0.13 meV per atom in nine of ten, but about one magnetic run in fifty ended in another state."}, "notes": ["A learned potential took the relaxation's first steps, and DFT finished it. No distortion of lower symmetry was looked for, except any that an order of spins or orbitals brings, so the crystal may be unstable against one.", "The hull is built from a list of measured and predicted phases of these elements, in the same method. Most of those were relaxed by a learned potential and then loosely by DFT, which in a few left the potential's cell as it was.", "In our tests the cohesive energies of 22 transition metals missed by 0.4 eV per atom on average, and a compound carries its elements' errors in proportion.", "The states at the Fermi level are averaged over about 0.1 eV.", "A label such as In1 counts that element's sites, in the structure's order.", "The formation energy is relative to ω-Ti (lower in r²SCAN than its usual form), fcc Ag and tetragonal In.", "Our list of phases has no other structure of this formula, so none was compared.", "r²SCAN can give a metal moments that are too large, or that the real one lacks, and can choose the wrong order."], "values": {"formation_energy_eV_per_atom": -0.221, "energy_above_hull_meV_per_atom": 0, "cohesive_energy_eV_per_atom": 3.82, "band_gap_eV": 0.0, "states_at_fermi_level_per_eV_per_atom": 0.35, "unenhanced_sommerfeld_coefficient_mJ_per_K2_per_mol_of_atoms": 0.83, "density_g_per_cm3": 7.12, "volume_Å3_per_atom": 18.77, "magnetic_order": "antiferromagnetic", "kind_of_order_is_decided_in_this_method": true, "net_moment_μB_per_formula_unit": 0.0, "dimensions_of_bonding": 3, "is_polar": false, "nearest_neighbours_Å": {"Ag–In": 2.94, "In–In": 2.94, "Ti–Ti": 2.94}, "neighbours": {"Ti": "4 Ti at 2.94 Å, 2 Ag at 2.97 Å and 6 In (2 at 2.97 and 4 at 3.04 Å) [cuboctahedron]", "Ag": "4 In at 2.94 Å and 8 Ti at 2.97 Å [cuboctahedron]", "In1": "4 Ag at 2.94 Å and 8 Ti at 2.97 Å [cuboctahedron]", "In2": "4 In at 2.94 Å and 8 Ti at 3.04 Å [cuboctahedron]"}, "lowest_mixture_of_other_formulas": [{"formula": "TiIn", "space_group": "P4/mmm", "share_of_atoms": 0.5, "formation_energy_eV_per_atom": -0.263, "structure_is_from": "the Materials Project"}, {"formula": "Ti2In", "space_group": "I4/mmm", "share_of_atoms": 0.375, "formation_energy_eV_per_atom": -0.227, "structure_is_from": "OQMD"}, {"formula": "Ag", "share_of_atoms": 0.125}], "energy_above_that_mixture_meV_per_atom": -5}, "structure": {"cell": {"a": 4.162, "c": 17.341}, "sites": [["Ti", "8g", 0, 0.5, 0.1224], ["Ag", "2a", 0, 0, 0], ["In", "2b", 0, 0, 0.5], ["In", "4e", 0, 0, 0.2498]], "relaxed_in": "r²SCAN", "before_relaxation": {"source": "a calculated one from the Alexandria database", "space_group": "I4/mmm", "cell": {"a": 4.195, "c": 16.951}, "sites": [["Ti", "8g", 0, 0.5, 0.1233], ["Ag", "2a", 0, 0, 0], ["In", "2b", 0, 0, 0.5], ["In", "4e", 0, 0, 0.2496]]}}, "run_times": {"relaxation_and_ground_state": ["The learned potential PET-MAD, first guess at the structure, which DFT may not use (8 atoms): 12 s on 4 vCPUs (AMD EPYC).", "r²SCAN single point, 14 runs: from 8 s (8 atoms, 243 k-points, light settings) to 41 s (8 atoms, 576 k-points, spin-polarised) on 4 vCPUs, summing to 4.5 min.", "r²SCAN single point, 4 runs (16 atoms, 100 k-points, spin-polarised, light settings): 9 to 11 s each on 16 vCPUs (AMD EPYC), summing to 40 s.", "r²SCAN relaxation, 3 runs (spin-polarised): from 14 s (8 atoms, 243 k-points, 5 steps) to 35 s (16 atoms, 160 k-points, 5 steps) on 16 vCPUs (AMD EPYC), summing to 64 s.", "r²SCAN single point with band energies (8 atoms, 576 k-points, bands at 157 k-points, spin-polarised): 27 s on 16 vCPUs (AMD EPYC).", "Together these used 54 vCPU-minutes."]}}